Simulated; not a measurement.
{"formula": "ErGa", "space_group": "Cmcm", "property": "magnetic ground state among collinear orders", "method": {"name": "r²SCAN", "program": "our DFT code", "known_error": "On metals with no moment on V to Ni or in an f shell in our tests, it told rightly whether a magnet has a net moment or is an antiferromagnet in 4 of 7, gave moments to 7 of 18 that have no magnetic order, and made weak magnets' moments several times too large. Its competing phases and elements may have used one too. Put on one zero, their energies agreed within 0.13 meV per atom in nine of ten, but about one magnetic run in fifty ended in another state."}, "notes": ["The moments are spins alone, and a site's is that within a sphere whose radius is about 0.4 of its atom's shortest bond.", "The polarisation is averaged over about 0.1 eV.", "Er is calculated as trivalent, with its 4f electrons held in the core, so their moment and levels are left out. Its PAW file is pslibrary's, regenerated with an added f projector that was set by agreement with VASP."], "caution": "Some of these results are doubtful; see the notes after them.", "structure": {"cell": {"a": 4.267, "b": 10.689, "c": 4.019}, "sites": [["Er", "4c", 0, 0.139, 0.25], ["Ga", "4c", 0, 0.4243, 0.25]], "relaxed_in": "r²SCAN", "starting_structure": "a calculated one from the Materials Project"}, "values": {"magnetic_order_without_4f_moments": "ferromagnetic", "kind_of_order_is_decided_in_this_method": true, "net_moment_without_4f_moments_μB_per_formula_unit": 0.22, "magnetisation_without_4f_moments_T": 0.057, "site_moments_without_4f_moments_μB": {"Er": 0.08}, "spin_polarisation_at_fermi_level_percent_without_4f_moments": 35, "list_of_orders": [{"order": "parallel spins", "energy_meV_per_magnetic_atom": 0}, {"order": "no moments", "energy_meV_per_magnetic_atom": 6.3}]}, "measured": ["The measured magnetic order is ferromagnetic, by neutron diffraction, at low temperature (quoted by Susilo et al., Journal of Physics: Conference Series, 2012). The calculation holds the 4f electrons of Er in the core, and so leaves out their moments.", "A real order can be non-collinear, or repeat over a longer distance than any of the few arrangements that are calculated."], "ground_state": {"method": "r²SCAN", "program": "our DFT code", "energy_above_hull_meV_per_atom": 0}, "notes_on_the_results": {"notes": ["By their coarse meshes of k-points, the list's energies can be several meV off.", "Its only moments lie outside the 4f shells of Er. The real crystal's order would be set by the 4f moments, which are left out.", "DFT often gives a metal weak moments, outside its 4f shells, that the real one lacks, so this one's may not be real.", "This is the lowest state found from seven collinear starts. The list's distances and energies, per Er, are from rougher runs with fewer k-points, on the structure relaxed from parallel spins. With the two compared states relaxed and with the full k-points, the best other state lies 6.8 meV per Er higher."]}}